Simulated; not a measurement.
{"formula": "UO2", "space_group": "Fm-3m", "property": "magnetic ground state among collinear orders", "method": {"name": "r²SCAN+U (U = 1 eV on uranium)", "program": "dft", "known_error": "On oxides and halides of Ce and uranium we have tested it on only two measured magnets, which are too few to give its error."}, "notes": ["The moments are spins alone, and a site's is that within a sphere whose radius is about 0.4 of its atom's shortest bond.", "The values with spin–orbit coupling rest on a further run, with no atom moved and the spins started along c. All the others leave it out.", "A real form can lie above another if it is made at high pressure or temperature. DFT can also misrank two forms, as r²SCAN puts rutile above anatase, and hcp Co above bcc.", "The moments on uranium are the spins alone, without the orbital moment, which opposes the spin and is usually as large or larger. The real moments on uranium, and their order, may be quite different, or they may vanish.", "In our tests on UO₂, CeO₂ and CeF₃, the gap in r²SCAN+U was about 1 to 3 eV too narrow (against the measured gaps in Chen and Kaltsoyannis, J. Phys. Chem. C 126, 11426, 2022; Lukens et al., Chemical Science, 2023; and Itoh et al., Journal of Luminescence, 2009)."], "caution": "Some of these results are doubtful; see the notes after them.", "structure": {"cell": {"a": 5.486}, "sites": [["U", "4a", 0, 0, 0], ["O", "8c", 0.25, 0.25, 0.25]], "relaxed_in": "r²SCAN+U (U = 1 eV on uranium)", "starting_structure": "a measured one from the Crystallography Open Database"}, "values": {"magnetic_order": "antiferromagnetic", "kind_of_order_is_decided_in_this_method": true, "net_moment_μB_per_formula_unit": 0.0, "site_moments_μB": {"U": [1.7, -1.7]}, "with_spin_orbit": {"sizes_of_spin_moments_μB": {"U": 1.61}}, "without_it_on_the_same_k_points": {"sizes_of_spin_moments_μB": {"U": 1.7}}, "list_of_orders": [{"order": "the ground state's order (spins opposed in none of the U–U pairs at 3.77 Å, half at 3.88 Å and all at 5.49 Å)", "energy_meV_per_magnetic_atom": -7.7}, {"order": "spins opposed in none of the U–U pairs at 3.77 Å, half at 3.88 Å and 2/3 at 5.49 Å", "energy_meV_per_magnetic_atom": -5.0}, {"order": "spins opposed in all of the U–U pairs at 3.77 Å, half at 3.88 Å and 1/3 at 5.49 Å", "energy_meV_per_magnetic_atom": -4.6}, {"order": "spins opposed in all of the U–U pairs at 3.77 Å, half at 3.88 Å and none at 5.49 Å", "energy_meV_per_magnetic_atom": -4.6}, {"order": "parallel spins", "energy_meV_per_magnetic_atom": 0}]}, "measured": ["The measured magnetic order is antiferromagnetic, in a transverse 3-k pattern, by neutron diffraction, at low temperature (quoted by Wilkins et al., arXiv:cond-mat/0403535, 2004).", "The measured ordered moment of its U atoms is 1.74 μB (quoted by Wang et al., arXiv:1201.5003, 2012). In U the orbital moment opposes the spin and is often the larger, so the measured moment can't be compared with a calculated spin, and any nearness of the two is chance.", "A real order can be non-collinear, or repeat over a longer distance than any of the few arrangements that are calculated.", "An ordered moment that is measured by neutrons includes the orbital part, and in an antiferromagnet is lowered by zero-point fluctuations of the spins, while a calculated one is the spin within a sphere."], "ground_state": {"method": "r²SCAN+U", "program": "dft", "energy_above_hull_meV_per_atom": 14}, "notes_on_the_results": {"notes": ["By their coarse meshes of k-points, the list's energies can be several meV off.", "The crystal lies 14 meV per atom above another structure of this formula, one from our own calculations in space group Cmce.", "Spins are opposed in half of the U–U pairs at 3.88 Å and in all at 5.49 Å. The spins form alternating (111) layers, 3.2 Å apart.", "This is the lowest state found from nine collinear starts. The list's distances and energies, per U, are from rougher runs with fewer k-points, on the structure relaxed from parallel spins. With the two compared states relaxed and with the full k-points, this state lies 7.6 meV per U below parallel spins. The list leaves out further states, from +2.5 up.", "An order of the f orbitals strains the crystal by up to 2.7% and shifts atoms by up to 0.01 Å, which is averaged out in the structure that is given. Before that averaging, U has 8 O (4 at 2.33, 2 at 2.42 and 2 at 2.43 Å).", "The electrons with a U may settle in several states, and this is the lowest that a search found in this cell. The orbitals with a U have less symmetry than the starting structure, and the atoms were free to follow. An order of f orbitals can distort a crystal far more here than it really does."]}}